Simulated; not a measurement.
{"series": "A free film of a compound in the phase antipolar orthorhombic (Pbca) with (201) faces, 8 layers of cations thick, at its crystal's own lattice, with 3 × (H2O taken up) on each face of the cell", "what_changes": "the compound", "about": "These values are gathered from the members' own records, and the series may have further members that aren't given here. A pair of members is compared in the methods that have both. The methods disagree on it if two put it in opposite orders, each by more than any stated margin, and it's otherwise too close to tell if one is within that margin. Signs are counted likewise. A percentage is null where the mean size is within the margin. Agreement between methods doesn't show that they're right.", "quantities": [{"quantity": "the mean surface energy of its two faces, against free H2O at 0 K, in J/m²", "methods_and_checks": ["Single points, in VASP unless another code is named, on r²SCAN+rVV10 structures that the learned potential PET-MAD searched, at 0 K with static nuclei. One-shot HSE06 is HSE06's energy and levels on r²SCAN+rVV10's orbitals, without self-consistency. r²SCAN+rVV10's adsorption energies of water, with no vibrations, against 10 heats measured on oxides' powders: 39% off on average (our mark is 25%), and 10 are too large in size; the changes between them are 59% off (mark 50%), and 26 of 33 go the right way. This missed our marks. r²SCAN+rVV10's adsorption energies of water and ammonia, with no vibrations, against 6 from thermal desorption off single faces of TiO2 and MgO: 24% off on average (our mark is 25%), and 5 are too large in size; the changes between them are 40% off (mark 50%), and 6 of 6 go the right way. This met our marks. r²SCAN+rVV10's surface energies with water, against 7 measured on powders: 62% off on average (our mark is 25%), and 0 are too large in size; the changes between them are 92% off (mark 50%), and 13 of 17 go the right way. This missed our marks. A search with twice the effort, from another seed, found a lower form, by over 0.02 J/m², in 3 of 34 films with an ending or moved ions that keep their phase. The largest gain was 0.09 J/m², or 8% of their mean surface energy. The records give the forms so found, but a film with no such start may have missed as much."], "members": [{"member": "HfO2", "r²SCAN+rVV10": 0.724, "r²SCAN": 0.544, "PBEsol": 0.486, "LDA": 0.489, "one-shot HSE06": 0.491}, {"member": "ZrO2", "r²SCAN+rVV10": 0.646, "r²SCAN": 0.499, "PBEsol": 0.429, "LDA": 0.402, "one-shot HSE06": 0.491}, {"member": "Hf0.5Zr0.5O2", "r²SCAN+rVV10": 0.678, "r²SCAN": 0.507, "PBEsol": 0.452, "LDA": 0.457, "one-shot HSE06": 0.46}], "agreement": {"margin": 0.02, "all methods": {"on_each_member's_sign": {"agree": 3, "disagree": 0}, "on_each_pair's_order": {"agree": 1, "disagree": 1, "too_close_to_tell": 1}}, "r²SCAN against r²SCAN+rVV10": {"on_each_member's_sign": {"agree": 3, "disagree": 0}, "on_each_pair's_order": {"agree": 2, "disagree": 0, "too_close_to_tell": 1}, "mean_difference": -0.166, "mean_absolute_difference_as_percent_of_the_mean_size": 24.3, "mean_absolute_difference_in_changes_between_members_as_percent_of_their_mean_size": 42.3}, "PBEsol against r²SCAN+rVV10": {"on_each_member's_sign": {"agree": 3, "disagree": 0}, "on_each_pair's_order": {"agree": 3, "disagree": 0}, "mean_difference": -0.227, "mean_absolute_difference_as_percent_of_the_mean_size": 33.3, "mean_absolute_difference_in_changes_between_members_as_percent_of_their_mean_size": 26.9}, "LDA against r²SCAN+rVV10": {"on_each_member's_sign": {"agree": 3, "disagree": 0}, "on_each_pair's_order": {"agree": 3, "disagree": 0}, "mean_difference": -0.233, "mean_absolute_difference_as_percent_of_the_mean_size": 34.2, "mean_absolute_difference_in_changes_between_members_as_percent_of_their_mean_size": 29.5}, "one-shot HSE06 against r²SCAN+rVV10": {"on_each_member's_sign": {"agree": 3, "disagree": 0}, "on_each_pair's_order": {"agree": 1, "disagree": 1, "too_close_to_tell": 1}, "mean_difference": -0.202, "mean_absolute_difference_as_percent_of_the_mean_size": 29.6, "mean_absolute_difference_in_changes_between_members_as_percent_of_their_mean_size": 100.0}}}, {"quantity": "the film's energy over the compound's usual crystal, against free H2O at 0 K, in meV per cation", "methods_and_checks": ["Single points, in VASP unless another code is named, on r²SCAN+rVV10 structures that the learned potential PET-MAD searched, at 0 K with static nuclei. One-shot HSE06 is HSE06's energy and levels on r²SCAN+rVV10's orbitals, without self-consistency. r²SCAN+rVV10's adsorption energies of water, with no vibrations, against 10 heats measured on oxides' powders: 39% off on average (our mark is 25%), and 10 are too large in size; the changes between them are 59% off (mark 50%), and 26 of 33 go the right way. This missed our marks. r²SCAN+rVV10's adsorption energies of water and ammonia, with no vibrations, against 6 from thermal desorption off single faces of TiO2 and MgO: 24% off on average (our mark is 25%), and 5 are too large in size; the changes between them are 40% off (mark 50%), and 6 of 6 go the right way. This met our marks. r²SCAN+rVV10's surface energies with water, against 7 measured on powders: 62% off on average (our mark is 25%), and 0 are too large in size; the changes between them are 92% off (mark 50%), and 13 of 17 go the right way. This missed our marks. A search with twice the effort, from another seed, found a lower form, by over 0.02 J/m², in 3 of 34 films with an ending or moved ions that keep their phase. The largest gain was 0.09 J/m², or 8% of their mean surface energy. The records give the forms so found, but a film with no such start may have missed as much."], "members": [{"member": "HfO2", "r²SCAN+rVV10": 233.0, "r²SCAN": 201.3, "PBEsol": 182.5, "LDA": 170.1, "one-shot HSE06": 198.5}, {"member": "ZrO2", "r²SCAN+rVV10": 210.9, "r²SCAN": 186.2, "PBEsol": 167.1, "LDA": 144.6, "one-shot HSE06": 198.8}, {"member": "Hf0.5Zr0.5O2", "r²SCAN+rVV10": 219.1, "r²SCAN": 188.4, "PBEsol": 172.3, "LDA": 159.8, "one-shot HSE06": 188.6}], "agreement": {"margin": 3.0, "all methods": {"on_each_member's_sign": {"agree": 3, "disagree": 0}, "on_each_pair's_order": {"agree": 1, "disagree": 1, "too_close_to_tell": 1}}, "r²SCAN against r²SCAN+rVV10": {"on_each_member's_sign": {"agree": 3, "disagree": 0}, "on_each_pair's_order": {"agree": 2, "disagree": 0, "too_close_to_tell": 1}, "mean_difference": -29.0, "mean_absolute_difference_as_percent_of_the_mean_size": 13.1, "mean_absolute_difference_in_changes_between_members_as_percent_of_their_mean_size": 31.7}, "PBEsol against r²SCAN+rVV10": {"on_each_member's_sign": {"agree": 3, "disagree": 0}, "on_each_pair's_order": {"agree": 3, "disagree": 0}, "mean_difference": -47.0, "mean_absolute_difference_as_percent_of_the_mean_size": 21.3, "mean_absolute_difference_in_changes_between_members_as_percent_of_their_mean_size": 30.3}, "LDA against r²SCAN+rVV10": {"on_each_member's_sign": {"agree": 3, "disagree": 0}, "on_each_pair's_order": {"agree": 3, "disagree": 0}, "mean_difference": -62.8, "mean_absolute_difference_as_percent_of_the_mean_size": 28.4, "mean_absolute_difference_in_changes_between_members_as_percent_of_their_mean_size": 31.7}, "one-shot HSE06 against r²SCAN+rVV10": {"on_each_member's_sign": {"agree": 3, "disagree": 0}, "on_each_pair's_order": {"agree": 1, "disagree": 1, "too_close_to_tell": 1}, "mean_difference": -25.7, "mean_absolute_difference_as_percent_of_the_mean_size": 11.6, "mean_absolute_difference_in_changes_between_members_as_percent_of_their_mean_size": 101.4}}}, {"quantity": "the film's gap, in eV", "methods_and_checks": ["Single points, in VASP unless another code is named, on r²SCAN+rVV10 structures that the learned potential PET-MAD searched, at 0 K with static nuclei. One-shot HSE06 is HSE06's energy and levels on r²SCAN+rVV10's orbitals, without self-consistency. The crystals' ionisation energies in HSE06, one-shot or self-consistent, against 9 from photoemission on oxides and GaN: 7% off on average (our mark is 10%), and 3 are too large in size; the changes between them are 71% off (mark 50%), and 24 of 27 go the right way. This missed our marks. A search with twice the effort, from another seed, found a lower form, by over 0.02 J/m², in 3 of 34 films with an ending or moved ions that keep their phase. The largest gain was 0.09 J/m², or 8% of their mean surface energy. The records give the forms so found, but a film with no such start may have missed as much. With hydrogen on the faces, the levels depend on which of several nearly tied arrangements is lowest. In 33 of our first 94 watered films with several forms, those within 0.1 eV of each other differed by over 0.5 eV in the vacuum's step, and by up to 1.9 eV, or 30% of an ionisation energy. One-shot gaps are wider than self-consistent ones by 10% in TiO2, 32% in CeO2, and within 5% of them in our other compounds that had both."], "members": [{"member": "HfO2", "r²SCAN+rVV10": 4.74, "one-shot HSE06": 6.02}, {"member": "ZrO2", "r²SCAN+rVV10": 4.3, "one-shot HSE06": 5.52}, {"member": "Hf0.5Zr0.5O2", "r²SCAN+rVV10": 4.44, "one-shot HSE06": 5.7}], "agreement": {"margin": 0.05, "one-shot HSE06 against r²SCAN+rVV10": {"on_each_member's_sign": {"agree": 3, "disagree": 0}, "on_each_pair's_order": {"agree": 3, "disagree": 0}, "mean_difference": 1.25, "mean_absolute_difference_as_percent_of_the_mean_size": 27.9, "mean_absolute_difference_in_changes_between_members_as_percent_of_their_mean_size": 13.6}}}, {"quantity": "the crystal's ionisation energy through the film's faces, as their mean, in eV", "methods_and_checks": ["Single points, in VASP unless another code is named, on r²SCAN+rVV10 structures that the learned potential PET-MAD searched, at 0 K with static nuclei. One-shot HSE06 is HSE06's energy and levels on r²SCAN+rVV10's orbitals, without self-consistency. The crystals' ionisation energies in HSE06, one-shot or self-consistent, against 9 from photoemission on oxides and GaN: 7% off on average (our mark is 10%), and 3 are too large in size; the changes between them are 71% off (mark 50%), and 24 of 27 go the right way. This missed our marks. A search with twice the effort, from another seed, found a lower form, by over 0.02 J/m², in 3 of 34 films with an ending or moved ions that keep their phase. The largest gain was 0.09 J/m², or 8% of their mean surface energy. The records give the forms so found, but a film with no such start may have missed as much. With hydrogen on the faces, the levels depend on which of several nearly tied arrangements is lowest. In 33 of our first 94 watered films with several forms, those within 0.1 eV of each other differed by over 0.5 eV in the vacuum's step, and by up to 1.9 eV, or 30% of an ionisation energy. One-shot gaps are wider than self-consistent ones by 10% in TiO2, 32% in CeO2, and within 5% of them in our other compounds that had both."], "members": [{"member": "HfO2", "r²SCAN+rVV10": 7.2, "one-shot HSE06": 7.96}, {"member": "ZrO2", "r²SCAN+rVV10": 6.8, "one-shot HSE06": 7.55}, {"member": "Hf0.5Zr0.5O2", "r²SCAN+rVV10": 7.12, "one-shot HSE06": 7.88}], "agreement": {"margin": 0.05, "one-shot HSE06 against r²SCAN+rVV10": {"on_each_member's_sign": {"agree": 3, "disagree": 0}, "on_each_pair's_order": {"agree": 3, "disagree": 0}, "mean_difference": 0.757, "mean_absolute_difference_as_percent_of_the_mean_size": 10.7, "mean_absolute_difference_in_changes_between_members_as_percent_of_their_mean_size": 2.5}}}, {"quantity": "the energy of the change from the bare film, against free H2O at 0 K, in eV for each (H2O taken up)", "methods_and_checks": ["Single points, in VASP unless another code is named, on r²SCAN+rVV10 structures that the learned potential PET-MAD searched, at 0 K with static nuclei. One-shot HSE06 is HSE06's energy and levels on r²SCAN+rVV10's orbitals, without self-consistency. r²SCAN+rVV10's adsorption energies of water, with no vibrations, against 10 heats measured on oxides' powders: 39% off on average (our mark is 25%), and 10 are too large in size; the changes between them are 59% off (mark 50%), and 26 of 33 go the right way. This missed our marks. r²SCAN+rVV10's adsorption energies of water and ammonia, with no vibrations, against 6 from thermal desorption off single faces of TiO2 and MgO: 24% off on average (our mark is 25%), and 5 are too large in size; the changes between them are 40% off (mark 50%), and 6 of 6 go the right way. This met our marks. r²SCAN+rVV10's surface energies with water, against 7 measured on powders: 62% off on average (our mark is 25%), and 0 are too large in size; the changes between them are 92% off (mark 50%), and 13 of 17 go the right way. This missed our marks. A search with twice the effort, from another seed, found a lower form, by over 0.02 J/m², in 3 of 34 films with an ending or moved ions that keep their phase. The largest gain was 0.09 J/m², or 8% of their mean surface energy. The records give the forms so found, but a film with no such start may have missed as much."], "members": [{"member": "HfO2", "r²SCAN+rVV10": -1.948, "r²SCAN": -1.83, "PBEsol": -1.73, "LDA": -2.099, "one-shot HSE06": -1.703}, {"member": "ZrO2", "r²SCAN+rVV10": -1.752, "r²SCAN": -1.615, "PBEsol": -1.589, "LDA": -2.01, "one-shot HSE06": -1.497}, {"member": "Hf0.5Zr0.5O2", "r²SCAN+rVV10": -1.861, "r²SCAN": -1.746, "PBEsol": -1.671, "LDA": -2.04, "one-shot HSE06": -1.645}], "agreement": {"margin": 0.03, "all methods": {"on_each_member's_sign": {"agree": 3, "disagree": 0}, "on_each_pair's_order": {"agree": 2, "disagree": 0, "too_close_to_tell": 1}}, "r²SCAN against r²SCAN+rVV10": {"on_each_member's_sign": {"agree": 3, "disagree": 0}, "on_each_pair's_order": {"agree": 3, "disagree": 0}, "mean_difference": 0.123, "mean_absolute_difference_as_percent_of_the_mean_size": 6.7, "mean_absolute_difference_in_changes_between_members_as_percent_of_their_mean_size": 11.2}, "PBEsol against r²SCAN+rVV10": {"on_each_member's_sign": {"agree": 3, "disagree": 0}, "on_each_pair's_order": {"agree": 3, "disagree": 0}, "mean_difference": 0.19, "mean_absolute_difference_as_percent_of_the_mean_size": 10.3, "mean_absolute_difference_in_changes_between_members_as_percent_of_their_mean_size": 28.1}, "LDA against r²SCAN+rVV10": {"on_each_member's_sign": {"agree": 3, "disagree": 0}, "on_each_pair's_order": {"agree": 2, "disagree": 0, "too_close_to_tell": 1}, "mean_difference": -0.196, "mean_absolute_difference_as_percent_of_the_mean_size": 10.6, "mean_absolute_difference_in_changes_between_members_as_percent_of_their_mean_size": 54.6}, "one-shot HSE06 against r²SCAN+rVV10": {"on_each_member's_sign": {"agree": 3, "disagree": 0}, "on_each_pair's_order": {"agree": 3, "disagree": 0}, "mean_difference": 0.239, "mean_absolute_difference_as_percent_of_the_mean_size": 12.9, "mean_absolute_difference_in_changes_between_members_as_percent_of_their_mean_size": 19.9}}}, {"quantity": "the mean surface stress, in N/m", "methods_and_checks": ["Single points, in VASP unless another code is named, on r²SCAN+rVV10 structures that the learned potential PET-MAD searched, at 0 K with static nuclei. One-shot HSE06 is HSE06's energy and levels on r²SCAN+rVV10's orbitals, without self-consistency. It hasn't been checked against measurements. A search with twice the effort, from another seed, found a lower form, by over 0.02 J/m², in 3 of 34 films with an ending or moved ions that keep their phase. The largest gain was 0.09 J/m², or 8% of their mean surface energy. The records give the forms so found, but a film with no such start may have missed as much."], "members": [{"member": "HfO2", "r²SCAN+rVV10": 0.15}, {"member": "ZrO2", "r²SCAN+rVV10": 0.75}, {"member": "Hf0.5Zr0.5O2", "r²SCAN+rVV10": 0.14}]}]}